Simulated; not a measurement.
{"formula": "GeSi3O8", "space_group": "P3_221", "property": "point defect", "of": {"defect": "interstitial H"}, "method": {"name": "DD-RSH-CAM supercell at one k-point, with the atoms held where r²SCAN left them after a search in PBEsol, and corrected for its size", "program": "VASP 6.6.1, with our DFT code for the band gap and the permittivities, and pydefect 0.10.1 for the correction", "known_error": "Hydrogen's levels were 0.13 eV from measured ones on average in eight semiconductors, though in wide gaps it came out deep where a shallow state is also seen."}, "notes": ["Charges from +1 to −1 were calculated, in a supercell of 72 atoms whose images lie 9.9 Å apart. There, at one mean-value k-point, away from Γ, VASP relaxed eleven defect structures with PBEsol, and then, with r²SCAN, the best at each charge that the defect held. A relaxation stops, often at its first step in the second functional, once it is predicted to gain under 4 meV more in the first or 8 meV in the second, and that gain is counted. One that runs out of steps may have up to 50 meV left. The size correction (after Kumagai and Oba) uses a static permittivity of 4.7 to 5.0 by axis.", "Only its likeliest places were calculated, so a lower one may have been missed. Only the nearest neighbours are listed, so longer bonds may be left out.", "In our tests on nine oxides of Zn, Cd or main-group metals, DD-RSH-CAM's gap was always wider than the measured one, by 0.7 eV on average. So this gap may be too wide, and levels may lie nearer one edge or both than is given.", "The remaining notes are on the crystal's structure and ground state.", "The gap in r²SCAN is typically 20 to 30% too narrow, by our tests."], "caution": "Some of these results are doubtful; see the notes after them.", "values": {"host_band_gap_eV": 9.96, "stable_charges": [1, -1], "transition_levels": [{"charges": "+1/-1", "above_valence_band_eV": 6.69, "below_conduction_band_eV": 3.27}]}, "structure": {"cell": {"a": 9.877, "c": 5.465}, "sites": [["Ge", "3a", 0.2359, 0, "2/3"], ["Si", "3a", 0.7296, 0, "2/3"], ["Si", "6c", 0.232, 0.5026, 0.6811], ["O", "6c", 0.0582, 0.8527, 0.5585], ["O", "6c", 0.0658, 0.3701, 0.5717], ["O", "6c", 0.1408, 0.7072, 0.2306], ["O", "6c", 0.2095, 0.6407, 0.7957]], "relaxed_in": "r²SCAN", "starting_structure": "an ordered model of a disordered alloy, made by putting other elements into a structure from the Materials Project or the Crystallography Open Database and relaxing it with the learned potential PET-OMat"}, "ground_state": {"method": "r²SCAN", "program": "our DFT code", "energy_above_hull_meV_per_atom": 22, "magnetic_order": "none"}, "notes_on_the_results": {"notes": ["VASP then ran DD-RSH-CAM on three of the defect's structures and on the perfect cell, with the atoms held. Those are the states that were stable in r²SCAN or might become so, and the hybrid hasn't tested any other charge. The valence-band top is the perfect cell's highest level, moved by r²SCAN's step from its k-point to the true top, and the gap of 10.0 eV is DD-RSH-CAM's by our DFT code. DD-RSH-CAM's share of exact exchange falls from 100% at short range to 40% at long range, which is the inverse of the crystal's electronic permittivity, and is half way between at 0.3 Å.", "As the Fermi level rises through the gap, the defect's charge goes from +1 to −1. (+1/−1) lies 6.69 eV above the valence-band top and 3.27 eV below the conduction-band bottom. It takes more than one electron at once (negative U), and there the charge 0 lies 0.40 eV higher.", "Counting from the valence-band top, the study from r²SCAN's energies, in HSE06's gap of 7.0 eV, has (+1/−1) at 4.59 eV. That puts (+1/−1) 2.38 eV below HSE06's conduction-band bottom.", "At a charge of +1, it has 1 O at 0.97 Å. At a charge of −1, it has 1 Ge at 1.55 Å.", "At a charge of 0, DD-RSH-CAM leaves a force of 1.3 eV/Å, net of any in the perfect cell, on an atom of a localised state that misses being stable by 0.40 eV, so that state might gain up to some tenths of an eV by relaxing.", "Not every starting structure settled in the search for a distortion that traps an electron at a charge of +1, so a lower state at a charge of 0 may have been missed."]}, "run_times": {"this_property": ["Our DFT code, r²SCAN DFPT permittivity and Born charges with their ground state (36 atoms, 36 k-points, 36-point k-mesh for the density and further k-points of its own for the field's response): 36 s on 16 vCPUs (AMD EPYC).", "Our DFT code, RPA@r²SCAN dielectric matrix at one q-point with its ground state (36 atoms, 2 k-points, 1,926 empty bands, 150 eV screening cutoff): 79 s on 16 vCPUs (AMD EPYC).", "Our DFT code, DD-RSH-CAM single point (36 atoms, 16 k-points): 77 s on 16 vCPUs (AMD EPYC).", "Our DFT code, DD-RSH-CAM's screened stand-in single point with band energies (36 atoms, 16 k-points, bands at 1 k-point): 88 s on 16 vCPUs (AMD EPYC).", "Our DFT code, r²SCAN single point (36 atoms, 36 k-points): 25 s on 4 vCPUs (AMD EPYC).", "Our DFT code, HSE06 single point with band energies (36 atoms, 16 k-points, bands at 1 k-point): 73 s on 16 vCPUs (AMD EPYC).", "Our DFT code, r²SCAN single point with band energies (36 atoms, 45 k-points, bands at 4 k-points): 38 s on 4 vCPUs (AMD EPYC).", "Our DFT code, r²SCAN DFPT Γ-point phonons, permittivity and Born charges with their ground state (36 atoms, 36 k-points, 36-point k-mesh for the density and further k-points of its own for the field's response): 1.9 min on 16 vCPUs (AMD EPYC).", "pydefect, finite-size charge corrections, 19 runs: 2 to 4 s each on 4 vCPUs (AMD EPYC), summing to 51 s.", "Its runs, timed or not, include those on the perfect crystal, and the semilocal search for the defect's structures."]}}